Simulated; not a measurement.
{"formula": "Ge4SeS3", "space_group": "P-1", "property": "a dopant's or impurity's charge states, levels and formation energy", "of": {"defect": "Mn on Ge's site", "site": ["Ge", "2i", 0.1141, 0.2519, 0.1172]}, "series": ["Guests on Ge's site in Ge4SeS3 (P-1)", "Mn on Ge's site in different crystals"], "results": {"r²SCAN+rVV10": {"method": {"name": "r²SCAN+rVV10 supercell at one k-point, searched from several starting structures in PBEsol, corrected for its size, and set against HSE06's band edges, with the energies of the states that are stable or nearly so from a larger supercell of 144 atoms at four k-points", "program": "VASP 6.6.1 for the supercells and the alignment of the band edges, and our DFT code for the host's permittivities, gap in HSE06 and competing phases, with our own scripts for the search, the relaxations and the size correction", "known_error": "As it's run here, against 45 measured levels of 3d metals on a site (19 in Si or Ge), this method was 0.21 eV off on average, or 17% of the gap (101% at worst), and mostly too high, where guessing mid-gap is 24% off. Any that it didn't find in the gap (8) count as at its edge. That missed our pass mark, since it often mistook the change from one guest to another. As it's run here, 30 levels of 3d metals were 0.19 eV from measured ones on average, or 22% of their mean depth, and mostly too high. Any that it didn't find in the gap (1) count as at its edge. The tests of the method as it's run here weren't blind: the calculation, and our rules for which values count, were refined after results on those cases had been seen, though nothing was fitted to them. With earlier builds and no larger supercell, a blind test passed our mark on 28 levels of Ti to Cu, nearly all in tetrahedral semiconductors, whose depths were 0.18 eV from measured ones on average (21% of the mean depth), though both in gaps of over 3.5 eV were 0.8 eV too high. Formation energies were checked only for 8 interstitial 3d metals in Si, and were 0.43 eV (16%) from measured ones on average, and mostly too low.", "formation_energies": "They are VASP's, all shifted by under 0.01 eV, which is our DFT code's difference from it on single points at a charge of 0, each with its own elements. That is because VASP's PAW files here are lighter."}, "values": {"host_band_gap_in_HSE06_eV": 1.62, "stable_charges": [0], "further_charges_may_be_stable": true, "transition_levels": [], "formation_energy_with_fermi_level_at_valence_band_top_eV": {"0": 0.79}, "formation_energy_with_fermi_level_in_mid_gap_eV": 0.79, "growth_for_these_energies": {"favours_the_defect": "most", "chemical_potentials_from_elements_at_0_K_eV": {"Mn": -1.8, "Ge": 0.0}, "in_equilibrium_with": ["the phases into which the crystal would decompose, in its place", "elemental Ge", "solid GeS₂ from the Materials Project", "solid Mn₂GeS₄"]}, "unpaired_electrons": {"0": 5}}, "bader_charges": {"method": "Bader's partition of r²SCAN+rVV10's density in our DFT code, on VASP's structures and spins, in units of e. They are usually much smaller than formal charges.", "by_the_cell's_charge": {"0": {"guest": 1.19, "nearest_neighbours": [{"element": "Se", "count": 1, "mean_charge": -0.77, "in_the_perfect_crystal": -0.68}, {"element": "S", "count": 3, "mean_charge": -0.94, "in_the_perfect_crystal": -0.86}]}}}, "second_code": {"method": "Our DFT code repeated the stable states in r²SCAN+rVV10 as single points on VASP's structures and spins, with its own PAW files and its own energies of the elements. It then searched each for a lower electronic state, with the spin free and the atoms held. The structures, the band edges, any change in a larger supercell and any hydrogen-like estimate are taken from the first calculation, so those aren't checked.", "formation_energy_from_the_elements_in_mid_gap": {"VASP_eV": -1.01, "dft_eV": -1.01, "difference_as_percent": -0.3}, "search_by_charge": {"0": "It found no state more than 0.05 eV lower."}}}, "HSE06": {"method": {"name": "HSE06 supercell at one k-point, with the atoms relaxed from where r²SCAN+rVV10 left them after a search in PBEsol, and corrected for its size, with r²SCAN+rVV10's changes of energy in a larger supercell of 144 atoms at four k-points", "program": "Our DFT code, after the semilocal runs in VASP 6.6.1, with our own scripts for the search, the relaxations and the size correction", "known_error": "As it's run here, against 45 measured levels of 3d metals on a site (19 in Si or Ge), this method was 0.18 eV off on average, or 16% of the gap (101% at worst), where guessing mid-gap is 24% off. Any that it didn't find in the gap (7) count as at its edge. That missed our pass mark, since it often mistook the change from one guest to another. As it's run here, 30 levels of 3d metals were 0.18 eV from measured ones on average, or 21% of their mean depth. Any that it didn't find in the gap (5) count as at its edge. The tests of the method as it's run here weren't blind: the calculation, and our rules for which values count, were refined after results on those cases had been seen, though nothing was fitted to them."}, "values": {"host_band_gap_eV": 1.64, "stable_charges": [0], "further_charges_may_be_stable": true, "transition_levels": []}}, "DD-RSH-CAM": {"method": {"name": "DD-RSH-CAM supercell at one k-point, with the atoms relaxed from where r²SCAN+rVV10 left them after a search in PBEsol, and corrected for its size, with r²SCAN+rVV10's changes of energy in a larger supercell of 144 atoms at four k-points", "program": "Our DFT code, after the semilocal runs in VASP 6.6.1, with our own scripts for the search, the relaxations and the size correction", "known_error": "As it's run here, against 42 measured levels of 3d metals on a site (19 in Si or Ge), this method was 0.23 eV off on average, or 19% of the gap (89% at worst), where guessing mid-gap is 24% off. Any that it didn't find in the gap (7) count as at its edge. That missed our pass mark, since it often mistook the change from one guest to another. It gave no value for 3 more. As it's run here, 27 levels of 3d metals were 0.44 eV from measured ones on average, or 51% of their mean depth. We count that as a miss. Any that it didn't find in the gap (7) count as at its edge. It gave no value for 3 more, which may be the harder ones. The tests of the method as it's run here weren't blind: the calculation, and our rules for which values count, were refined after results on those cases had been seen, though nothing was fitted to them."}, "values": {"host_band_gap_eV": 1.57, "stable_charges": [0], "further_charges_may_be_stable": true, "transition_levels": []}}}, "formation_energy_from_the_elements_in_mid_gap": {"about": "The guest comes from its element at 0 K, and any atom that it replaces returns to its own, so no compound limits their chemical potentials. The Fermi level is in the middle of HSE06's gap, and each method has its own lowest charge there. The elements have r²SCAN's structures and magnetic orders in each method, but for weak moments and moves worth under 0.05 eV, and any change that r²SCAN found in a larger supercell is added in each. Unless it's noted otherwise, the r²SCAN and rev-vdW-DF2 values are VASP's, shifted by our DFT code's difference from it on single points in r²SCAN. The HSE06 value comes from the same code and supercells as its levels, with no dispersion forces. The rev-vdW-DF2 value comes from single points in VASP on r²SCAN's structures and spins, at each charge within 0.5 eV of the lowest in r²SCAN. HSE06's and rev-vdW-DF2's formation energies haven't been checked against measurements. HSE06's value rests on elemental Mn, and a hybrid is poorly suited to a magnetic metal.", "r²SCAN+rVV10": {"program": "VASP, shifted towards our DFT code", "charge": 0, "energy_eV": -1.01}, "HSE06": {"program": "our DFT code", "charge": 0, "energy_eV": -1.72, "by_charge_with_fermi_level_at_valence_band_top_eV": {"0": -1.72}}, "rev-vdW-DF2": {"program": "VASP, shifted towards our DFT code", "charge": 0, "energy_eV": 0.13}, "agreement": {"on_the_sign": "they disagree", "spread_eV": 1.85, "spread_as_percent_of_the_mean_size": 194}}, "explaining_quantities": {"about": "These are for the first supercell, and the charges that came out stable, except those whose energy is only an estimate. Each functional relaxes from the last one's structure, and stops once it's predicted to gain under 8 meV more (16 in r²SCAN, after its first step), so distances may be a few hundredths of an Å off its own minimum, or still the last one's. One k-point can split bonds that should be equal, by as much as 6% for a soft centre in a narrow gap, and so a splitting of that size doesn't show a real distortion. A guest's move off its site may be false too. Orbitals are Kohn–Sham ones at the supercell's one k-point, which misses the band edges, and count from that functional's own valence-band top with no correction for the cell's charge, so they aren't transition levels. The nearest atoms needn't all be bonded.", "host_band_edges_on_r²SCAN+rVV10's_structure_with_the_mean_potentials_aligned": {"r²SCAN+rVV10": {"valence_band_top_eV": 0.0, "conduction_band_bottom_eV": 1.24}, "HSE06": {"valence_band_top_eV": -0.19, "conduction_band_bottom_eV": 1.43}}, "host_static_permittivity_in_r²SCAN_principal_values": [16.8, 17.2, 20.9], "r²SCAN+rVV10": {"moments_and_shares": "within VASP's atomic spheres", "nearest_atoms_of_the_replaced_atom_Å": {"S": [2.44, 2.44], "Se": [2.57]}, "by_charge": {"0": {"nearest_atoms_Å": {"S": [2.44, 2.45, 2.65], "Se": [2.7]}, "guest_off_its_site_Å": 0.6, "largest_move_of_a_host_atom_Å": 0.41, "the_cell's_moment_μB": 5, "moment_on_the_guest_μB": 4.38, "highest_filled_orbital": {"eV": -0.15, "percent_on_the_guest": 10}, "lowest_empty_orbital": {"eV": 1.27, "percent_on_the_guest": 14}}}}, "HSE06": {"moments_and_shares": "Hirshfeld's and Voronoi's, in our DFT code", "nearest_atoms_of_the_replaced_atom_Å": {"S": [2.43, 2.44], "Se": [2.56]}, "by_charge": {"0": {"nearest_atoms_Å": {"S": [2.45, 2.45, 2.67], "Se": [2.7]}, "guest_off_its_site_Å": 0.59, "largest_move_of_a_host_atom_Å": 0.39, "the_cell's_moment_μB": 5, "moment_on_the_guest_μB": 4.58, "highest_filled_orbital": {"eV": -0.19, "percent_on_the_guest": 2}, "lowest_empty_orbital": {"eV": 1.69, "percent_on_the_guest": 5}}}}, "DD-RSH-CAM": {"moments_and_shares": "Hirshfeld's and Voronoi's, in our DFT code", "nearest_atoms_of_the_replaced_atom_Å": {"S": [2.44, 2.44], "Se": [2.57]}, "by_charge": {"0": {"nearest_atoms_Å": {"S": [2.49, 2.5, 2.71], "Se": [2.74]}, "guest_off_its_site_Å": 0.56, "largest_move_of_a_host_atom_Å": 0.33, "the_cell's_moment_μB": 5, "moment_on_the_guest_μB": 4.71, "highest_filled_orbital": {"eV": -0.2, "percent_on_the_guest": 1}, "lowest_empty_orbital": {"eV": 1.63, "percent_on_the_guest": 5}}}}}, "structure": {"host": {"relaxed_in": "r²SCAN+rVV10", "relaxed_by": "our DFT code", "cell": {"a": 5.773, "b": 5.773, "c": 11.269, "alpha": 101.96, "beta": 101.63, "gamma": 101.46}, "sites": [["Ge", "2i", 0.1141, 0.2519, 0.1172], ["Ge", "2i", 0.2436, 0.6238, 0.6297], ["Ge", "2i", 0.2426, 0.8629, 0.371], ["Ge", "2i", 0.3783, 0.2491, 0.8775], ["Se", "2i", 0.299, 0.2985, 0.3499], ["S", "2i", 0.1939, 0.2135, 0.657], ["S", "2i", 0.2077, 0.6946, 0.1495], ["S", "2i", 0.2966, 0.8087, 0.8512]], "starting_structure": "an ordered model of a disordered alloy, made by putting other elements into a structure from the Materials Project or the Crystallography Open Database and relaxing it with the learned potential PET-OMat"}, "defect_in_r²SCAN+rVV10": {"supercell_vectors_Å": [[2.353, -11.303, 0.0], [-11.546, -0.059, -0.001], [-3.515, 2.827, -10.665]], "the_16_nearest_atoms_from_the_guest_by_charge_Å": {"0": [["S", -2.22, -0.76, 0.69], ["S", 0.26, 2.34, 0.7], ["S", -0.99, 0.84, -2.31], ["Se", 0.77, -0.6, 2.52], ["Ge", 0.24, -2.42, -2.04], ["Ge", 2.42, 0.34, -2.07], ["Ge", 2.62, 2.59, 0.46], ["Ge", -1.99, -3.13, 0.45], ["S", 1.45, -3.51, 0.75], ["S", 3.75, -0.7, 0.76], ["Ge", -2.43, -0.32, 3.06], ["Ge", -0.19, 2.5, 3.08], ["Ge", -1.02, 3.3, -2.03], ["Ge", -3.42, 0.4, -2.08], ["Ge", -3.12, 2.52, 0.49], ["S", 2.6, -2.04, -2.45]]}}}, "notes": {"on all the methods": ["Charges from +3 to −1 were calculated, in a supercell of 64 atoms whose images lie 11.5 Å apart. There, at one mean-value k-point, away from Γ, VASP relaxed 158 defect structures with PBEsol, and then, with r²SCAN+rVV10, the best at each charge that the defect held. A relaxation stops, often at its first step in the second functional, once it is predicted to gain under 4 meV more in the first or 8 meV in the second (16 after its first step), and that gain is counted. One that runs out of steps may have up to 50 meV left. The size correction (after Kumagai and Oba) uses a static permittivity of 17 to 21 by axis. Of the structures in PBEsol, 28 began from random distortions on the reported site, at charges of +1, 0 and −1. Where PBEsol left other forms near the best there, the lowest few were relaxed in r²SCAN+rVV10 too. Last, five in PBEsol began from the best structure of a nearby charge. That stage found no clearly lower state that is counted. Each of three sites of Ge had its own search through the charges. The numbers here are for the site Ge1, on which the defect costs least in r²SCAN+rVV10, to within 0.05 eV, at a charge of 0. Of the four sites that Ge has, only three were calculated.", "The levels on the other sites are only for information, and are from r²SCAN+rVV10's energies in the first supercell, counted from HSE06's valence-band top. On Ge4 it costs 0.02 eV less in mid-gap, and has no level in the gap. On Ge3 it costs 0.10 eV more in mid-gap, and has (0/−2) at 1.48 eV.", "Only the nearest neighbours are listed, so longer bonds may be left out.", "An element's sites are numbered in the order in which the structure lists them.", "Every value leaves out spin–orbit coupling, which in r²SCAN+rVV10 hardly changes the host's gap.", "The host was relaxed with its symmetry kept. On a coarser k-mesh that both codes took, VASP's gap with the supercell's PAW files differs from our DFT code's in HSE06 by +0.005 eV (+0.3%), and in DD-RSH-CAM by +0.045 eV (+2.9%). The conduction-band bottom is set by our DFT code's gap, so depths below it from VASP's cells would change by as much against VASP's own.", "DD-RSH-CAM's share of exact exchange comes from the electronic permittivity in r²SCAN, and wasn't made self-consistent. Fitted to the screening in the random-phase approximation on r²SCAN's bands, its inverse range is 1.26 Å⁻¹.", "The search can still miss a lower structure. In 91 settled defects of a random sample, twelve further random starting structures at each charge that they held lowered the least energy at some Fermi level by over 0.1 eV in 11, in r²SCAN's first supercell. The median of those falls was 0.4 eV (17% of the gap), and the largest 1.9 eV. Counting unstable charges too, 27 of 424 states fell by over 0.1 eV. This record's values include no such further random structures.", "To scale any error here, 0.1 eV is 6.2% of this crystal's gap in HSE06. The tests and other runs of ours that the methods' notes cite mostly used earlier builds of the programs."], "on r²SCAN+rVV10": ["Aligned by the mean electrostatic potential, HSE06's valence-band top lies 0.19 eV below r²SCAN+rVV10's, and its conduction-band bottom 0.19 eV above r²SCAN+rVV10's, whose gap is 1.24 eV with the supercell's settings. Unless it is said below, a deep level stays put while those edges move, so its depth changes by that edge's shift.", "With r²SCAN+rVV10, VASP also relaxed the states that are stable or nearly so in a larger supercell, of 144 atoms whose images lie 15.3 Å apart, and corrected them likewise. That changed their energies by −0.01 eV at 0. In that cell they and the perfect crystal were last relaxed with four k-points in place of one, which by itself changed their energies by up to 0.03 eV. One more state was run in that cell, but at a charge of +1, a carrier that was held in the first cell didn't stay localised there by our test, which can be too strict, so its energy is less sure. The results include those changes, while the structures are the first cell's. Any other charge takes the change of the nearest one that was repeated. Counting from the valence-band top, the first cell alone gave no level in the gap.", "The defect is neutral at every Fermi level, with no level in the gap. No positive state was found to be stable in the gap (though the crossing (+1/0) lies only 0.02 eV inside the valence band).", "At a charge of 0, with five unpaired electrons and 96% of the atoms' spin on one Mn, it has 3 S at 2.44 to 2.65 Å and 1 Se at 2.70 Å, where Ge had 2 S at 2.44 Å and 1 Se at 2.56 Å, and lies 0.6 Å off the site.", "These energies put the crystal 27 meV per atom above its competing phases of other formulas, which is within the functional's error, so it is taken as level with them, which narrows the chemical potentials' range or fixes them.", "Where Mn has a partly filled d or f shell, its levels are less sure, since r²SCAN misplaces such a shell.", "These further numbers aren't settled. A state at a charge of −1 isn't counted, since a carrier is too loosely held for this method to be trusted on its energy. If it is counted, then by r²SCAN+rVV10's own states, at +3, +2, +1, 0 and −1, (0/−1) lies 0.03 eV below the conduction-band bottom. A carrier in a wide orbital is counted from its band edge there, and moves with it from r²SCAN to HSE06. The energy of so spread an electron depends on the cell. At its one k-point, the perfect crystal's lowest empty level lies 0.11 eV above the conduction-band bottom.", "No formation energy is given at a charge of +3, where the spin that lay lowest in PBEsol had some of its charge in a band, so that the one that was kept may be an excited state.", "The chemical potentials rest on energies at 0 K in r²SCAN+rVV10, by our DFT code, of the elements, the host and any competing phases, each relaxed within its symmetry and searched for lower magnetic states in small cells. Those phases were picked from lists of known and predicted crystals by earlier calculations and learned potentials' estimates, so one may have been missed. Unmeasured cells that seem to be only the host with a little of the guest weren't counted."], "on HSE06": ["Our DFT code then relaxed the perfect cell and five of the defect's structures in HSE06, on the same lattice but without dispersion forces. The perfect cell's atoms moved by up to 0.02 Å, which gained 0.02 eV, and the defect's structures were given the same moves beforehand. The valence-band top and the gap of 1.64 eV are HSE06's by our DFT code for the crystal's own cell, whose atoms were relaxed likewise, but on a k-mesh and with its symmetry kept. That widened the gap by 0.02 eV.", "At each structure's end our DFT code searched for a lower electronic state, with the net spin free. The atoms were held in that search, so it can miss a state that is lower only once they have moved. For the states that count it found none more than 0.03 eV lower.", "With r²SCAN+rVV10, VASP also relaxed the states that are stable or nearly so in a larger supercell, of 144 atoms whose images lie 15.3 Å apart, and corrected them likewise. That changed their energies by −0.01 eV at 0. In that cell they and the perfect crystal were last relaxed with four k-points in place of one, which by itself changed their energies by up to 0.03 eV. One more state was run in that cell, but at a charge of +1, a carrier that was held in the first cell didn't stay localised there by our test, which can be too strict, so its energy is less sure. HSE06 wasn't run in that cell, and its energies at those charges are given the same changes. Any other charge takes the change of the nearest one that was repeated.", "The defect is neutral at every Fermi level, with no level found in the gap. No positive state was found to be stable in the gap (though the crossing (+1/0) lies only 0.16 eV inside the valence band). No negative state was found to be stable in the gap.", "Counting from the valence-band top, the study from r²SCAN+rVV10's energies, in HSE06's gap of 1.62 eV on r²SCAN's structure, has no level in the gap.", "At a charge of 0, with five unpaired electrons and 92% of the atoms' spin on one Mn, it has 3 S at 2.45 to 2.67 Å and 1 Se at 2.70 Å, where Ge had 2 S at 2.43 Å and 1 Se at 2.55 Å, and lies 0.6 Å off the site.", "In HSE06 some of the charge is in a band at a charge of +3, so that state is left out.", "The defect's own relaxation in HSE06 gained 0.05 eV at +1 and 0.01 eV at 0.", "Where Mn has a partly filled d or f shell, its levels are less sure, since its starting structures and spins come from semilocal functionals, and a hybrid too can misplace such a shell.", "These further numbers aren't settled. A state at a charge of −1 isn't counted, since a carrier is held only weakly or loosely, and a distortion that wasn't calculated might trap it. If it is counted, then by HSE06's own states, at +3, +1, 0 and −1, (0/−1) lies 0.06 eV below the conduction-band bottom. The energy of so spread an electron depends on the cell. At its one k-point, the perfect crystal's lowest empty level lies 0.12 eV above the conduction-band bottom, and the electron gains up to 0.09 eV by exchange with itself."], "on DD-RSH-CAM": ["Our DFT code then relaxed the perfect cell and five of the defect's structures in DD-RSH-CAM, on the same lattice but without dispersion forces. The perfect cell's atoms moved by up to 0.01 Å, which gained 0.01 eV, and the defect's structures were given the same moves beforehand. The valence-band top and the gap of 1.57 eV are DD-RSH-CAM's by our DFT code for the crystal's own cell, whose atoms were relaxed likewise, but on a k-mesh and with its symmetry kept. That widened the gap by 0.01 eV. DD-RSH-CAM's share of exact exchange falls from 100% at short range to 9% at long range, which is the inverse of the crystal's electronic permittivity, and is half way between at 0.4 Å.", "At each structure's end our DFT code searched for a lower electronic state, with the net spin free. The atoms were held in that search, so it can miss a state that is lower only once they have moved. For the states that count it found none more than 0.03 eV lower.", "With r²SCAN+rVV10, VASP also relaxed the states that are stable or nearly so in a larger supercell, of 144 atoms whose images lie 15.3 Å apart, and corrected them likewise. That changed their energies by −0.01 eV at 0. In that cell they and the perfect crystal were last relaxed with four k-points in place of one, which by itself changed their energies by up to 0.03 eV. One more state was run in that cell, but at a charge of +1, a carrier that was held in the first cell didn't stay localised there by our test, which can be too strict, so its energy is less sure. DD-RSH-CAM wasn't run in that cell, and its energies at those charges are given the same changes. Any other charge takes the change of the nearest one that was repeated.", "The defect is neutral at every Fermi level, with no level found in the gap. No positive state was found to be stable in the gap. No negative state was found to be stable in the gap.", "Counting from the valence-band top, the study from r²SCAN+rVV10's energies, in HSE06's gap of 1.6 eV, has no level in the gap.", "At a charge of 0, with five unpaired electrons and 94% of the atoms' spin on one Mn, it has 3 S at 2.49 to 2.71 Å and 1 Se at 2.74 Å, where Ge had 2 S at 2.43 Å and 1 Se at 2.56 Å, and lies 0.6 Å off the site.", "In DD-RSH-CAM some of the charge is in a band at a charge of +3 and +1, so those are left out.", "The defect's own relaxation in DD-RSH-CAM gained 0.03 eV at 0.", "Where Mn has a partly filled d or f shell, its levels are less sure, since its starting structures and spins come from semilocal functionals, and a hybrid too can misplace such a shell.", "These further numbers aren't settled. A state at a charge of −1 isn't counted, since a carrier is held only weakly or loosely, and a distortion that wasn't calculated might trap it. If it is counted, then by DD-RSH-CAM's own states, at +3, +1, 0 and −1, (0/−1) lies 0.11 eV below the conduction-band bottom. The energy of so spread an electron depends on the cell. At its one k-point, the perfect crystal's lowest empty level lies 0.13 eV above the conduction-band bottom, and the electron gains up to 0.15 eV by exchange with itself."]}, "run_times": ["HSE06 single point, with a search for lower states, in our DFT code (64 atoms): 410 s on 8 vCPUs (AMD EPYC).", "HSE06 relaxation, with a search for lower states, in our DFT code, 6 runs (64 atoms): 220 to 8,941 s each on 8 vCPUs (AMD EPYC, Intel Xeon).", "HSE06 band edges of the host in our DFT code, 2 runs (16 atoms): 30 to 55 s each on 16 vCPUs (AMD EPYC).", "HSE06 relaxation of the host's own cell in our DFT code (16 atoms): 64 s on 8 vCPUs (Intel Xeon).", "DD-RSH-CAM single point, with a search for lower states, in our DFT code (64 atoms): 375 s on 8 vCPUs (AMD EPYC).", "DD-RSH-CAM relaxation, with a search for lower states, in our DFT code, 6 runs (64 atoms): 771 to 10,539 s each on 8 vCPUs (AMD EPYC, Intel Xeon).", "DD-RSH-CAM band edges of the host in our DFT code, 2 runs (16 atoms): 67 to 84 s each on 16 vCPUs (Intel Xeon).", "DD-RSH-CAM relaxation of the host's own cell in our DFT code (16 atoms): 215 s on 8 vCPUs (Intel Xeon).", "HSE06 single point of a reference in our DFT code, 2 runs (2 to 29 atoms): 18 to 716 s each on 8 vCPUs (AMD EPYC).", "r²SCAN+rVV10 single point, with a search for lower states, in our DFT code, 2 runs (64 atoms): 55 to 149 s each on 8 vCPUs (AMD EPYC, Intel Xeon).", "r²SCAN+rVV10 single point of a reference in our DFT code, 2 runs (2 to 29 atoms): 4 to 79 s each on 8 vCPUs (AMD EPYC)."]}